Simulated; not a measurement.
{"reaction": "Ag(dmae) → Ag + dmae", "what": "Loss of dmae from (2-dimethylaminoethoxo)silver as a radical, in the gas", "ligands": {"dmae": "2-dimethylaminoethoxo"}, "about": "Each species is calculated as one uncharged molecule in vacuum, in its lowest form found, whatever its form in a real solid, liquid or vapour. Molecules are chosen to fill series, and some have never been made.", "series": ["Loss of dmae from M(dmae) as a radical, in the gas", "Loss of X from AgX as a radical, in the gas"], "method": {"program": "The DFT code, in Gaussian basis sets, with all electrons and scalar relativity (X2C).", "structures": "Shapes, conformers and spins were searched with the learned potential OrbMol-v2. The lowest few of each spin were then relaxed in PBE0-D3(BJ), which also gave the harmonic vibrations. That used x2c-TZVPPall on C and H, and the energies' basis on other atoms.", "energies": "Single points on those structures, each with a search for lower electronic states, in x2c-TZVPPall (quadruple zeta from K on) with added diffuse functions, and with no counterpoise correction. Open shells are unrestricted, and so is a singlet where that lowers it. Each species has the spin that is lowest in ωB97M-V, which is the main method. ωB97M(2) is a double hybrid. Its second-order term can fail badly for a partly filled d shell, above all in the first row.", "CCSD(T)": "On restricted Hartree–Fock orbitals, in x2c-TZVPPall, plus MP2's change on going to x2c-QZVPPall with added diffuse functions. Hf to Hg instead have cc-pwCVTZ-PP and cc-pwCVQZ-PP, with core potentials. The valence is correlated, with any shells just under it, and the rest is frozen. It isn't extrapolated to a complete basis.", "thermal_terms": "An ideal gas at 1 bar, of rigid rotors with PBE0-D3(BJ)'s unscaled harmonic vibrations. The entropy of modes under about 100 cm⁻¹ is damped by Grimme's formula. Only one conformer counts, so entropies and free energies of floppy molecules are rough. All the methods share these terms, and the spin–orbit shift.", "charges_and_bond_orders": "Intrinsic charges and spin populations come from the DFT code's own form of intrinsic atomic orbitals, and bond orders are Wiberg–Mayer indices in similar orbitals.", "spin_orbit_coupling": "Its shift is that of self-consistent two-component PBE0, in a triple-zeta basis with spin–orbit core potentials on heavy atoms. A light degenerate radical has its first-order lowering instead, and a free F, Cl or Br atom has its hydride's shift plus that lowering (an atom's from the DFT code's built-in PBE atom)."}, "check_against_measurements": "This reaction counts as unchecked, as the check had too few cases like it. On 30 measured transition metals' bond enthalpies (nearly all to F, Cl or methyl, and none of them to Zr or Hf), ωB97M-V is off by a mean of 18 kJ/mol (4.8%), and passes the marks that were set beforehand.", "check_of_the_search": "Of 139 random reactions that were searched again, with 2.5 times the effort and other random starts, 0 of 263 species and 2 of 32 saddles came out over 4 kJ/mol lower. The largest fall in a barrier was 41 kJ/mol (13%). The reaction enthalpies moved by a mean of 0.1 kJ/mol (0.04%). That leaves out 1 whose repeat hadn't ended.", "products_less_reactants": {"enthalpy_at_298_K_kJ_per_mol": {"ωB97M-V": 223.5, "PBE0-D3(BJ)": 184.6, "r²SCAN-D4": 184.2, "ωB97M(2)": 223.6, "CCSD(T)": 230.9}, "agreement": "The 5 values agree on its sign. They span 47 kJ/mol, or 21% of ωB97M-V's.", "its_parts_kJ_per_mol": {"ωB97M-V electronic energy": 227.6, "spin–orbit shift": 0.7, "PBE0-D3(BJ) zero-point energy": -7.4, "heating to 298 K": 2.6}, "PBE0-D3(BJ)_entropy_at_298_K_J_per_mol_K": 136, "ωB97M-V_Gibbs_energy_at_1_bar_kJ_per_mol": {"298 K": 183, "500 K": 155, "700 K": 126}, "D3(BJ)_dispersion's_part_of_PBE0's_value_kJ_per_mol": 11.8}, "the_broken_bond_in_PBE0-D3(BJ)": {"ligand": "dmae", "binds": "by 2 of its 2 possible donor atoms", "distances_Å": {"Ag–O": 2.099, "Ag–N": 2.436}, "sum_of_those_bonds'_orders": 0.64, "ligand's_intrinsic_charge_e": -0.63, "ligand's_Bader_charge_e": -0.56, "electronic_energy_to_part_the_unrelaxed_fragments_kJ_per_mol": 217, "their_relaxation_afterwards_kJ_per_mol": {"the rest": 0, "the ligand": -29}}, "ceilings_on_the_rate": {"method": "A rough ceiling, as no path was searched: the equilibrium constant, times the rate at which the two products would rejoin if every collision of hard spheres 5 Å across did so, and at most kT/h. A barrier to rejoining, a change of spin or the need to line up makes the real rate lower, perhaps by powers of ten. It's the forward rate alone, in the high-pressure limit, so a small molecule at a reactor's pressure can be far slower, and a surface far faster. The rates aren't checked against measurements, and an error of 10 kJ/mol changes one 8-fold at 300 °C. The methods share their entropies, whose error can be tenfold too, and isn't in the spread.", "200 °C": {"log10_of_the_rate_per_s": {"ωB97M-V": -7.8, "PBE0-D3(BJ)": -3.5, "r²SCAN-D4": -3.4, "ωB97M(2)": -7.8, "CCSD(T)": -8.6}, "spread_across_methods_in_powers_of_ten": 5.2, "in_ωB97M-V": {"set_by": "the products' parting", "ΔH_kJ_per_mol": 224, "log10_of_the_prefactor_of_exp(−ΔH/RT)_per_s": 16.9}}, "300 °C": {"log10_of_the_rate_per_s": {"ωB97M-V": -3.5, "PBE0-D3(BJ)": 0.1, "r²SCAN-D4": 0.1, "ωB97M(2)": -3.5, "CCSD(T)": -4.1}, "spread_across_methods_in_powers_of_ten": 4.3, "in_ωB97M-V": {"set_by": "the products' parting", "ΔH_kJ_per_mol": 224, "log10_of_the_prefactor_of_exp(−ΔH/RT)_per_s": 16.9}}, "400 °C": {"log10_of_the_rate_per_s": {"ωB97M-V": -0.4, "PBE0-D3(BJ)": 2.6, "r²SCAN-D4": 2.6, "ωB97M(2)": -0.5, "CCSD(T)": -1.0}, "spread_across_methods_in_powers_of_ten": 3.6, "in_ωB97M-V": {"set_by": "the products' parting", "ΔH_kJ_per_mol": 224, "log10_of_the_prefactor_of_exp(−ΔH/RT)_per_s": 16.9}}}, "species": [{"species": "Ag(dmae)", "name": "(2-dimethylaminoethoxo)silver", "formula": "C4H10AgNO", "spin": "singlet", "spins_tried": ["singlet", "triplet"], "starts_relaxed": {"by the learned potential": 30, "by DFT, until clearly higher": 2}, "in_PBE0-D3(BJ)": {"bonds_to_the_centre": [{"ligand": "dmae", "count": 1, "binds": "by 2 of its 2 possible donor atoms", "distances_Å": {"Ag–O": 2.099, "Ag–N": 2.436}, "sum_of_those_bonds'_orders": 0.64, "ligand's_intrinsic_charge_e": -0.63}], "angles_degrees": {"N–Ag–O": [82]}, "centre's_charge_e": {"intrinsic": 0.63, "Bader": 0.56}, "dipole_moment_D": 5.04, "highest_filled_level_eV": -5.55, "orbital_gap_eV": 3.49, "zero_point_energy_kJ_per_mol": 375.7, "entropy_at_298_K_J_per_mol_K": 392, "strongest_harmonic_infrared_bands_[cm⁻¹,km/mol]": [[1145, 92], [2874, 126], [2926, 81], [2964, 74], [2978, 186]], "atoms_Å": "Ag 0.000 0.000 0.000; O -1.255 -1.068 1.300; C -2.418 -0.371 1.499; C -2.918 0.413 0.278; N -1.970 1.417 -0.217; C -1.875 2.548 0.691; C -2.341 1.870 -1.545; H -2.351 0.330 2.356; H -3.246 -1.058 1.750; H -3.084 -0.301 -0.533; H -3.881 0.896 0.513; H -2.843 3.060 0.794; H -1.558 2.212 1.677; H -1.143 3.264 0.315; H -1.605 2.587 -1.914; H -3.328 2.358 -1.548; H -2.376 1.022 -2.230"}}, {"species": "Ag", "name": "silver atom", "formula": "Ag", "spin": "doublet", "⟨S²⟩_in_ωB97M-V": 0.75, "in_PBE0-D3(BJ)": {"centre's_intrinsic_spin_population": 1.0, "dipole_moment_D": 0.0, "highest_filled_level_eV": -5.29, "orbital_gap_eV": 2.48, "zero_point_energy_kJ_per_mol": 0.0, "entropy_at_298_K_J_per_mol_K": 173, "atoms_Å": "Ag 0.000 0.000 0.000"}}, {"species": "dmae", "name": "2-dimethylaminoethoxyl radical", "formula": "C4H10NO", "smiles": "CN(C)CC[O]", "spin": "doublet", "⟨S²⟩_in_ωB97M-V": 0.758}], "run_times": ["search over shapes, conformers and spins, with the learned potential OrbMol-v2, 2 runs (16 to 17 atoms): 62 to 71 s each on 4 vCPUs (AMD EPYC).", "PBE0-D3(BJ) relaxations and vibrations, in the DFT code (17 atoms): 345 s on 8 vCPUs (AMD EPYC).", "single points in four functionals, with PBE0's charges and bond orders, in the DFT code (17 atoms): 409 s on 8 vCPUs (AMD EPYC).", "PBE0-D3(BJ) relaxations and vibrations, in the DFT code, 2 runs (1 to 16 atoms): 11 to 90 s each on 4 vCPUs (AMD EPYC).", "single points in four functionals, with PBE0's charges and bond orders, in the DFT code, 2 runs (1 to 16 atoms): 19 to 119 s each on 4 vCPUs (AMD EPYC).", "PBE0 single points without and with spin–orbit coupling, in the DFT code, 3 runs (1 to 17 atoms): 4 to 62 s each on 4 vCPUs (AMD EPYC).", "CCSD(T) in a triple-zeta basis, and MP2 in a quadruple-zeta one, in the DFT code, 2 runs (16 to 17 atoms): 428 to 837 s each on 16 vCPUs (AMD EPYC).", "CCSD(T) in a triple-zeta basis, and MP2 in a quadruple-zeta one, in the DFT code (1 atoms): 6 s on 4 vCPUs (AMD EPYC).", "PBE0-D3(BJ) single points of the two unrelaxed fragments, in the DFT code (16 atoms): 16 s on 4 vCPUs (AMD EPYC)."]}